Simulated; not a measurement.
{"reaction": "PdCp(allyl) + H2O → Pd(allyl)(OH) + CpH", "what": "Exchange of Cp in (allyl)(cyclopentadienyl)palladium with H2O, in the gas", "ligands": {"Cp": "cyclopentadienyl", "allyl": "allyl", "OH": "hydroxo"}, "about": "Each species is calculated as one uncharged molecule in vacuum, in its lowest form found, whatever its form in a real solid, liquid or vapour. Molecules are chosen to fill series, and some have never been made.", "series": ["Exchange of Cp in PdCp(allyl) with a co-reactant, in the gas"], "method": {"program": "The DFT code, in Gaussian basis sets, with all electrons and scalar relativity (X2C).", "structures": "Shapes, conformers and spins were searched with the learned potential OrbMol-v2. The lowest few of each spin were then relaxed in PBE0-D3(BJ), which also gave the harmonic vibrations. That used x2c-TZVPPall on C and H, and the energies' basis on other atoms.", "energies": "Single points on those structures, each with a search for lower electronic states, in x2c-TZVPPall (quadruple zeta from K on) with added diffuse functions, and with no counterpoise correction. Open shells are unrestricted, and so is a singlet where that lowers it. Each species has the spin that is lowest in ωB97M-V, which is the main method. ωB97M(2) is a double hybrid. Its second-order term can fail badly for a partly filled d shell, above all in the first row.", "CCSD(T)": "On restricted Hartree–Fock orbitals, in x2c-TZVPPall, plus MP2's change on going to x2c-QZVPPall with added diffuse functions. Hf to Hg instead have cc-pwCVTZ-PP and cc-pwCVQZ-PP, with core potentials. The valence is correlated, with any shells just under it, and the rest is frozen. It isn't extrapolated to a complete basis.", "thermal_terms": "An ideal gas at 1 bar, of rigid rotors with PBE0-D3(BJ)'s unscaled harmonic vibrations. The entropy of modes under about 100 cm⁻¹ is damped by Grimme's formula. Only one conformer counts, so entropies and free energies of floppy molecules are rough. All the methods share these terms, and the spin–orbit shift.", "charges_and_bond_orders": "Intrinsic charges and spin populations come from the DFT code's own form of intrinsic atomic orbitals, and bond orders are Wiberg–Mayer indices in similar orbitals.", "spin_orbit_coupling": "Its shift is that of self-consistent two-component PBE0, in a triple-zeta basis with spin–orbit core potentials on heavy atoms. A light degenerate radical has its first-order lowering instead, and a free F, Cl or Br atom has its hydride's shift plus that lowering (an atom's from the DFT code's built-in PBE atom)."}, "check_against_measurements": "This reaction counts as unchecked, as the check had too few cases like it. On 30 measured exchange enthalpies (nearly all the mean, per ligand, of replacing all of a centre's halides, methyls or hydrides with HF or water), ωB97M-V is off by a mean of 5 kJ/mol (11%), and passes the marks that were set beforehand.", "check_of_the_search": "Of 139 random reactions that were searched again, with 2.5 times the effort and other random starts, 0 of 263 species and 2 of 32 saddles came out over 4 kJ/mol lower. The largest fall in a barrier was 41 kJ/mol (13%). The reaction enthalpies moved by a mean of 0.1 kJ/mol (0.04%). That leaves out 1 whose repeat hadn't ended.", "products_less_reactants": {"enthalpy_at_298_K_kJ_per_mol": {"ωB97M-V": 135.1, "PBE0-D3(BJ)": 133.0, "r²SCAN-D4": 122.1, "ωB97M(2)": 146.2, "CCSD(T)": 138.6}, "agreement": "The 5 values agree on its sign. They span 24 kJ/mol, or 18% of ωB97M-V's.", "its_parts_kJ_per_mol": {"ωB97M-V electronic energy": 135.8, "spin–orbit shift": -0.1, "PBE0-D3(BJ) zero-point energy": 3.3, "heating to 298 K": -3.9}, "PBE0-D3(BJ)_entropy_at_298_K_J_per_mol_K": 32, "ωB97M-V_Gibbs_energy_at_1_bar_kJ_per_mol": {"298 K": 126, "500 K": 119, "700 K": 112}, "D3(BJ)_dispersion's_part_of_PBE0's_value_kJ_per_mol": 9.7}, "barrier": {"path": "One step, in the reactant's spin, in which one molecule of the co-reactant binds to the centre, and passes a hydrogen to the leaving ligand's donor atom. No other mechanism was searched, and one may be faster. Any complex of the two reactants isn't calculated here. Where a Lewis acid meets a base such as NH3 or H2O, the barrier from their complex can be higher by 100 kJ/mol or more.", "search": "It's the lowest found in 24 tries with the learned potential OrbMol-v2, refined in PBE0-D3(BJ). Only the potential's own saddle, which lies close by, was followed downhill to both sides.", "check_against_measurements": "This kind of step is unchecked, as the check had no such case. A check on 9 measured activation energies (of β-hydride elimination from alkyls of B, Al and Ga, and of the decay of SiH4, Si2H6 and GeH4) missed its marks, as only 5 gave a saddle in PBE0. With ωB97M-V added for such saddles, 9 of the same cases give one, and ωB97M-V is off by a mean of 10 kJ/mol (6.3%), and most on Si2H6, whose saddle lies under its products. Its changes between like molecules are 83% off, and too few are clear for a verdict.", "notes": ["In enthalpy the saddle lies below the separate products, so parting those takes more than this barrier."], "from_the_separate_reactants_to_the_saddle_without_tunnelling": {"enthalpy_at_298_K_kJ_per_mol": {"ωB97M-V": 71.7, "PBE0-D3(BJ)": 60.6, "r²SCAN-D4": 45.1, "ωB97M(2)": 79.1, "CCSD(T)": 79.0}, "agreement": "The 5 values agree on its sign. They span 34 kJ/mol, or 47% of ωB97M-V's.", "its_parts_kJ_per_mol": {"ωB97M-V electronic energy": 79.6, "spin–orbit shift": -0.1, "PBE0-D3(BJ) zero-point energy": -2.3, "heating to 298 K": -5.5}, "PBE0-D3(BJ)_entropy_at_298_K_J_per_mol_K": -153, "ωB97M-V_Gibbs_energy_at_1_bar_kJ_per_mol": {"298 K": 117, "500 K": 149, "700 K": 180}, "D3(BJ)_dispersion's_part_of_PBE0's_value_kJ_per_mol": -9.8}, "saddle_in_PBE0-D3(BJ)": {"imaginary_wavenumber_cm⁻¹": 802, "breaking": [{"bond": "O–H", "length_Å": 1.38, "order": 0.29}, {"bond": "Pd–C", "length_Å": 3.089, "order": 0.0}], "forming": [{"bond": "C–H", "length_Å": 1.265, "order": 0.53}, {"bond": "Pd–O", "length_Å": 2.051, "order": 0.36}], "moving_hydrogen's_intrinsic_charge_e": 0.29, "centre's_intrinsic_charge_e": 0.71, "atoms_Å": "Pd 0.000 0.000 0.000; C -2.302 -0.973 -1.815; C -2.409 -2.262 -1.151; C -1.166 -2.740 -0.873; C -0.192 -1.839 -1.438; C -0.877 -0.793 -2.056; H -3.034 -0.636 -2.542; H -3.341 -2.709 -0.834; H -0.930 -3.632 -0.310; H 0.857 -2.066 -1.562; H -0.447 -0.056 -2.721; C 2.112 -0.139 -0.031; C 1.669 0.044 1.291; C 0.853 1.151 1.565; H 2.380 0.721 -0.638; H 2.599 -1.067 -0.300; H 1.723 -0.777 1.998; H 1.018 2.095 1.056; H 0.332 1.214 2.512; O -1.941 0.642 0.170; H -2.409 -0.187 -0.829; H -2.302 0.488 1.045"}}, "rates": {"method": "Transition-state theory for this one path, with no tunnelling or recrossing, for a free precursor molecule in 100 Pa of the co-reactant. It's capped where the step or its reverse would outrun the collisions of hard spheres 5 Å across. Where the two bind by over about 90 kJ/mol, most of the precursor can be held as their complex, and reacts more slowly than this. It's the forward rate alone, in the high-pressure limit, so a small molecule at a reactor's pressure can be far slower, and a surface far faster. The rates aren't checked against measurements, and an error of 10 kJ/mol changes one 8-fold at 300 °C. The methods share their entropies, whose error can be tenfold too, and isn't in the spread.", "200 °C": {"log10_of_the_rate_per_s": {"ωB97M-V": -6.5, "PBE0-D3(BJ)": -6.3, "r²SCAN-D4": -5.0, "ωB97M(2)": -7.7, "CCSD(T)": -6.9}, "spread_across_methods_in_powers_of_ten": 2.7, "in_ωB97M-V": {"set_by": "the products' parting", "ΔH_kJ_per_mol": 133, "log10_of_the_prefactor_of_exp(−ΔH/RT)_per_s": 8.3}}, "300 °C": {"log10_of_the_rate_per_s": {"ωB97M-V": -4.5, "PBE0-D3(BJ)": -3.7, "r²SCAN-D4": -2.7, "ωB97M(2)": -5.2, "CCSD(T)": -5.2}, "spread_across_methods_in_powers_of_ten": 2.5, "in_ωB97M-V": {"set_by": "the saddle", "ΔH_kJ_per_mol": 72, "log10_of_the_prefactor_of_exp(−ΔH/RT)_per_s": 2.0}}, "400 °C": {"log10_of_the_rate_per_s": {"ωB97M-V": -3.5, "PBE0-D3(BJ)": -2.6, "r²SCAN-D4": -1.4, "ωB97M(2)": -4.1, "CCSD(T)": -4.1}, "spread_across_methods_in_powers_of_ten": 2.6, "in_ωB97M-V": {"set_by": "the saddle", "ΔH_kJ_per_mol": 73, "log10_of_the_prefactor_of_exp(−ΔH/RT)_per_s": 2.1}}}, "species": [{"species": "PdCp(allyl)", "name": "(allyl)(cyclopentadienyl)palladium", "formula": "C8H10Pd", "spin": "singlet", "spins_tried": ["singlet", "triplet"], "starts_relaxed": {"by the learned potential": 38, "by DFT, until clearly higher": 3}, "in_PBE0-D3(BJ)": {"bonds_to_the_centre": [{"ligand": "Cp", "count": 1, "binds": "by 5 of its 5 possible donor atoms", "distances_Å": {"Pd–C": [2.273, 2.274, 2.287, 2.411, 2.414]}, "sum_of_those_bonds'_orders": 0.74, "ligand's_intrinsic_charge_e": -0.51}, {"ligand": "allyl", "count": 1, "binds": "by 3 of its 3 possible donor atoms", "distances_Å": {"Pd–C": [2.066, 2.117, 2.117]}, "sum_of_those_bonds'_orders": 1.34, "ligand's_intrinsic_charge_e": -0.2}], "angles_degrees": {"Cp–Pd–allyl": [175]}, "centre's_charge_e": {"intrinsic": 0.72, "Bader": 0.37}, "dipole_moment_D": 1.22, "highest_filled_level_eV": -5.47, "orbital_gap_eV": 4.35, "zero_point_energy_kJ_per_mol": 405.0, "entropy_at_298_K_J_per_mol_K": 392, "strongest_harmonic_infrared_bands_[cm⁻¹,km/mol]": [[283, 16], [567, 17], [784, 95], [1040, 33], [1399, 22]], "atoms_Å": "Pd 0.000 0.000 0.000; C -2.077 -0.311 -0.872; C -1.760 -1.613 -0.356; C -0.640 -2.080 -1.038; C -0.251 -1.075 -1.988; C -1.200 -0.026 -1.947; H -2.914 0.297 -0.563; H -2.281 -2.114 0.445; H -0.127 -3.014 -0.868; H 0.566 -1.159 -2.688; H -1.220 0.848 -2.577; C 1.998 0.525 0.461; C 1.187 0.497 1.616; C 0.067 1.357 1.624; H 2.177 1.463 -0.053; H 2.764 -0.231 0.332; H 1.295 -0.287 2.357; H 0.136 2.342 1.174; H -0.678 1.251 2.403"}}, {"species": "H2O", "name": "water", "formula": "H2O", "smiles": "O", "spin": "singlet"}, {"species": "Pd(allyl)(OH)", "name": "(allyl)(hydroxo)palladium", "formula": "C3H6OPd", "spin": "singlet", "spins_tried": ["singlet", "triplet"], "starts_relaxed": {"by the learned potential": 38, "by DFT, until clearly higher": 3}, "in_PBE0-D3(BJ)": {"bonds_to_the_centre": [{"ligand": "allyl", "count": 1, "binds": "by 3 of its 3 possible donor atoms", "distances_Å": {"Pd–C": [2.052, 2.071, 2.122]}, "sum_of_those_bonds'_orders": 1.48, "ligand's_intrinsic_charge_e": -0.06}, {"ligand": "OH", "count": 1, "distances_Å": {"Pd–O": 1.927}, "bond_order": 0.59, "relaxed_force_constant_N_per_m": 292, "ligand's_intrinsic_charge_e": -0.56}], "angles_degrees": {"O–Pd–allyl": [162]}, "centre's_charge_e": {"intrinsic": 0.62, "Bader": 0.49}, "dipole_moment_D": 3.92, "highest_filled_level_eV": -6.57, "orbital_gap_eV": 4.45, "zero_point_energy_kJ_per_mol": 221.3, "entropy_at_298_K_J_per_mol_K": 339, "strongest_harmonic_infrared_bands_[cm⁻¹,km/mol]": [[431, 45], [598, 98], [718, 74], [957, 27], [3902, 55]], "atoms_Å": "Pd 0.000 0.000 0.000; C 0.655 1.851 0.596; C 0.647 1.787 -0.823; C 1.398 0.762 -1.402; H -0.083 2.461 1.103; H 1.576 1.683 1.145; H -0.112 2.310 -1.394; H 2.344 0.452 -0.970; H 1.255 0.520 -2.448; O -1.024 -1.219 1.084; H -0.584 -1.568 1.861"}}, {"species": "CpH", "name": "cyclopentadiene", "formula": "C5H6", "smiles": "C1=CCC=C1", "spin": "singlet"}], "run_times": ["search over shapes, conformers and spins, with the learned potential OrbMol-v2, 4 runs (3 to 19 atoms): 13 to 121 s each on 4 vCPUs (AMD EPYC, Intel Xeon).", "PBE0-D3(BJ) relaxations and vibrations, in the DFT code (19 atoms): 261 s on 8 vCPUs (AMD EPYC).", "single points in four functionals, with PBE0's charges and bond orders, in the DFT code, 2 runs (19 to 22 atoms): 153 to 269 s each on 8 vCPUs (AMD EPYC).", "PBE0-D3(BJ) relaxations and vibrations, in the DFT code, 3 runs (3 to 11 atoms): 7 to 384 s each on 4 vCPUs (AMD EPYC).", "single points in four functionals, with PBE0's charges and bond orders, in the DFT code, 3 runs (3 to 11 atoms): 13 to 292 s each on 4 vCPUs (AMD EPYC).", "PBE0 single points without and with spin–orbit coupling, in the DFT code, 2 runs (19 to 22 atoms): 12 to 25 s each on 8 vCPUs (AMD EPYC).", "CCSD(T) in a triple-zeta basis, and MP2 in a quadruple-zeta one, in the DFT code (19 atoms): 344 s on 32 vCPUs (AMD EPYC).", "PBE0 single points without and with spin–orbit coupling, in the DFT code, 3 runs (3 to 11 atoms): 3 to 18 s each on 4 vCPUs (AMD EPYC).", "CCSD(T) in a triple-zeta basis, and MP2 in a quadruple-zeta one, in the DFT code (3 atoms): 3 s on 4 vCPUs (AMD EPYC).", "CCSD(T) in a triple-zeta basis, and MP2 in a quadruple-zeta one, in the DFT code (11 atoms): 69 s on 16 vCPUs (AMD EPYC).", "CCSD(T) in a triple-zeta basis, and MP2 in a quadruple-zeta one, in the DFT code (11 atoms): 24 s on 8 vCPUs (AMD EPYC).", "search for the saddle point, with the learned potential OrbMol-v2 (22 atoms): 354 s on 4 vCPUs (AMD EPYC).", "PBE0-D3(BJ) saddle search and vibrations, in the DFT code (22 atoms): 314 s on 8 vCPUs (AMD EPYC).", "CCSD(T) in a triple-zeta basis, and MP2 in a quadruple-zeta one, in the DFT code (22 atoms): 30 s on one H100."]}